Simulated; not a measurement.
{"formula": "BaTiGe3O9", "space_group": "P-6c2", "property": "effective masses", "method": {"name": "r²SCAN without spin–orbit coupling or phonons, as the bare bands' conductivity masses, averaged over each edge's carriers at 300 K", "program": "The DFT code and BoltzTraP2 26.3.1", "known_error": "We have no test on bands as narrow as its holes', whose masses depend strongly on the functional, and whose real carriers often hop as small polarons, while in our tests the electrons' masses of 12 semiconductors were 8% off HSE06's."}, "notes": ["A carrier's mass is the harmonic mean over directions.", "The distance to the next band is the least at one k-point, among the states within 0.1 eV of the edge.", "The remaining notes are on the crystal's structure and ground state.", "In a wide-gap oxide of Ti, V, Nb, Ta, Mo or W, the gap in r²SCAN is typically 0 to 15% below the measured edge of absorption, by our tests."], "caution": "Some of these results are doubtful; see the notes after them.", "values": {"electron_mass_mₑ": 2.0, "electron_masses_by_direction_mₑ": {"in the ab plane": 6.6, "along c": 0.86}, "electron_density_of_states_mass_mₑ": 2.7, "effective_density_of_conduction_states_at_300_K_per_cm3": 1.1e+20, "conduction_bottom_at": "Γ", "distance_to_the_next_conduction_band_eV": 0.04, "hole_mass_mₑ": 3.9, "hole_masses_by_direction_mₑ": {"in the ab plane": 10, "along c": 1.7}, "hole_density_of_states_mass_mₑ": 8.5, "effective_density_of_valence_states_at_300_K_per_cm3": 6.2e+20, "valence_top_at": "K", "distance_to_the_next_valence_band_eV": 0.04}, "structure": {"cell": {"a": 6.825, "c": 10.201}, "sites": [["Ba", "2a", 0, 0, 0], ["Ti", "2c", "1/3", "2/3", 0], ["Ge", "6k", 0.4448, 0.0329, 0.25], ["O", "6k", 0.3929, 0.2634, 0.25], ["O", "12l", 0.1088, 0.4199, 0.1078]], "relaxed_in": "r²SCAN", "starting_structure": "a calculated one from the Materials Project"}, "ground_state": {"method": "r²SCAN", "program": "dft", "energy_above_hull_meV_per_atom": 19, "magnetic_order": "none"}, "notes_on_the_results": {"notes": ["HSE06 puts the valence top at M, so the holes' masses may differ from these."]}, "run_times": {"this_property": ["r²SCAN single point with band energies, 5 runs (28 atoms, 48 k-points): from 17 s (bands at 21 k-points) to 92 s (bands at 320 k-points) on 16 vCPUs (AMD EPYC), summing to 4.7 min.", "BoltzTraP2, band interpolation and Boltzmann transport (28 atoms, 12 bands, 283 irreducible k-points): 4 s on 4 vCPUs (AMD EPYC).", "Together these used 75 vCPU-minutes."]}}